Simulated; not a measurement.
{"formula": "TiOF2", "space_group": "C222_1", "property": "Pockels effect", "method": {"name": "r²SCAN perturbation theory for χ⁽²⁾, the Raman tensors and the Born charges, and r²SCAN+rVV10 finite displacements for the vibrations at Γ, in a clamped cell at 0 K and at low optical frequency", "program": "The DFT code, with our own scripts for combining those by Veithen, Gonze and Ghosez's formula", "known_error": "In our tests on ten bulk crystals with gaps over 1.5 eV in r²SCAN, a main entry was typically 16% from the measured one and 0.6 to 1.3 times it, but three or four times off against films of AlN and GaN, and other entries were rougher."}, "notes": ["r is in Voigt's notation, with x, y and z along a, b and c. Symmetry gives the entries that aren't listed, and all change sign in the inverted crystal.", "Each largest value is over all polarisations of the light and directions of the field. The field's sense, which isn't given, is the one that makes r positive, and its parts' signs follow that.", "A field E changes the refractive index n by −n³rE/2.", "The remaining notes are on the crystal's structure and ground state.", "In a wide-gap oxide of Ti, V, Nb, Ta, Mo or W, the gap in r²SCAN+rVV10 is typically 0 to 15% below the measured edge of absorption, by our tests."], "caution": "The crystal's structure or ground state is in some doubt; see the notes after the results.", "values": {"largest_r_pm_per_V": 0.95, "largest_n3r_pm_per_V": 7.27, "largest_n3r_over_the_permittivity_along_the_field_pm_per_V": 0.94, "of_the_largest_r": {"light_polarised": "at θ = 45° from z and φ = 0° from x", "field": "along b", "electrons_part_pm_per_V": 0.08, "ions_part_pm_per_V": 0.86, "clamped_permittivity_along_the_field": 7.76, "vibrations_that_give_most": [{"frequency_cm-1": 451, "part_pm_per_V": 0.81, "kinetic_energy": "86% on Ti"}, {"frequency_cm-1": 536, "part_pm_per_V": 0.2, "kinetic_energy": "52% on F and 42% on Ti"}]}, "r_pm_per_V": {"r52": 0.95, "r41": -0.36, "r63": -0.35}, "electrons_parts_pm_per_V": {"r52": 0.08, "r41": 0.09, "r63": 0.11}, "ions_parts_pm_per_V": {"r52": 0.86, "r41": -0.45, "r63": -0.46}, "refractive_indices_for_light_polarised": {"along a": 1.858, "along b": 1.803, "along c": 2.089}}, "structure": {"cell": {"a": 4.913, "b": 8.72, "c": 9.029}, "sites": [["Ti", "8c", 0.2228, 0.1548, 0.3774], ["O", "4a", 0.6933, 0, 0], ["O", "4b", 0, 0.6515, 0.25], ["F", "4b", 0, 0.0202, 0.25], ["F", "4b", 0, 0.2958, 0.25], ["F", "8c", 0.1315, 0.1848, 0.9941]], "relaxed_in": "r²SCAN+rVV10", "starting_structure": "a calculated one from the Materials Project"}, "ground_state": {"method": "r²SCAN+rVV10", "program": "dft", "energy_above_hull_meV_per_atom": 16, "magnetic_order": "none"}, "notes_on_the_results": {"notes": ["The electrons' response keeps r²SCAN's own gap, which is about 3.8 eV on its k-mesh, though a mesh can miss the band edges. The cell is clamped, as above its acoustic resonances, so the part that a piezoelectric strain adds is left out.", "The product n³r is largest for about the same light and field as r.", "The ratio of n³r to the clamped permittivity along the field is largest for about the same light and field as r.", "The remaining notes are on the crystal's structure and ground state.", "The crystal's relaxation began in space group P2_1 with 16 atoms in the primitive cell, and ended within 0.03 Å of the higher symmetry of space group C222_1.", "The crystal's strongest bonds, judged by their lengths, formed layers before its relaxation, and now form a three-dimensional network.", "The crystal lies 16 meV per atom above another structure of this formula, one from our own calculations in space group P3_121."]}, "run_times": {"this_property": ["r²SCAN DFPT Raman tensors and χ⁽²⁾ with their ground state (16 atoms, 24 k-points, 48-point k-mesh for the density and further k-points of its own for the field's response): 74 s on 16 vCPUs (Intel Xeon).", "r²SCAN+rVV10 finite-difference Γ-point phonons with their ground state (16 atoms, 48 k-points): 1.9 min on 16 vCPUs (Intel Xeon).", "r²SCAN DFPT permittivity and Born charges with their ground state (16 atoms, 48 k-points, further k-points of its own for the field's response): 13 s on 16 vCPUs (Intel Xeon).", "Together these used 54 vCPU-minutes."]}}